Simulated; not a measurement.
{"formula": "Sc3RhPd2Ga3", "space_group": "P-62m", "property": "optical response and colour of a metal", "method": {"name": "r²SCAN", "program": "dft", "known_error": "In our tests on 21 metals, its reflectance near 633 nm missed the measured one by 4 percentage points in the median, but by 19 to 28 in copper, TiN and AuAl₂, and in an earlier test by 38 in VN."}, "notes": ["The spectrum is that of independent particles, without local fields or spin–orbit coupling. The free electrons' damping isn't calculated, but taken as 0.1 eV. The transitions between bands are smeared by 0.1 eV, and their lifetimes, which would smooth peaks and dips, are left out.", "A reflectance is a flat surface's at normal incidence, and the colour is that of its mirror reflection in daylight. They and ε are means over polarisations. The film is free-standing and has that mean ε, and the sunlight is AM1.5G. The sphere is far smaller than the wavelength, and a value for a range is a mean over photon energy. The dip is the lowest clear local minimum from 390 to 750 nm, and its place is only rough.", "The lowest plasmon is taken as the first energy at which ε₁ rises through zero with an ε₂ under 2, or under 5 if that zero is sharp. The strongest peak of energy loss can lie far higher. Over 8 eV ε₁ often grazes zero, so the plasmon can be many eV wide, and another zero could have counted. Its energy hasn't been tested against measurement."], "structure": {"cell": {"a": 7.314, "c": 3.286}, "sites": [["Sc", "3f", 0.3872, 0, 0], ["Rh", "1a", 0, 0, 0], ["Pd", "2d", "1/3", "2/3", 0.5], ["Ga", "3g", 0.724, 0, 0.5]], "relaxed_in": "r²SCAN", "starting_structure": "a calculated one from the Open Quantum Materials Database"}, "values": {"unscreened_plasma_energy_of_free_electrons_eV": 3.09, "least_unscreened_plasma_energy_over_polarisations_eV": 2.95, "polarisation_of_plasmon_and_onset": "none, as they are those of the mean ε", "lowest_plasmon_eV": 13.33, "interband_onset_eV": null, "reflectance_percent": {"450 nm": 46, "550 nm": 53, "633 nm": 50, "650 nm": 50}, "permittivity_at_633_nm": {"ε1": 3.9, "ε2": 20}, "dip_in_reflectance": {"wavelength_nm": 470, "reflectance_percent": 44}, "interband_ε2": {"0.5 eV": 50, "0.75 eV": 42, "1 eV": 34, "1.25 eV": 28, "1.5 eV": 21, "2 eV": 19, "3 eV": 15, "5 eV": 8.1}, "colour_CIELAB": {"L*": 77, "a*": -3, "b*": 6, "C*": 6}, "sunlight_absorbed_by_an_opaque_piece_percent": 45, "daylight_through_a_10_nm_film_percent": 24, "width_of_hyperbolic_range_eV": 0.0, "absorption_of_a_small_sphere_in_water_um2_per_um3": {"400 to 700 nm": 14, "700 to 1350 nm": 5.8}, "mean_interband_ε2_from_800_to_2500_nm": 34}, "ground_state": {"method": "r²SCAN", "program": "dft", "energy_above_hull_meV_per_atom": 10, "magnetic_order": "none"}, "notes_on_the_results": {"notes": ["The free electrons' plasma energy is 3.09 eV (3.2 across c and 3.0 along c). The mean ε₁ first rises through zero at 0.59 eV, but with an ε₂ of 53 that is too damped to count as a plasmon. The lowest zero that is sharp, or has little loss, is the plasmon at 13.33 eV.", "The mean ε₂ of the transitions between bands is already over 1 at 0.3 eV, the lowest energy that is looked at, so no onset is given. A clear window, in which it stays under 1 just above the plasmon, is looked for only where the plasmon lies under 5 eV.", "At 633 nm, depending on the polarisation, it reflects 49% across c and 54% along c, a contrast of 5 points.", "The absorption of a small sphere of it in water has no strong, clear peak between 0.5 and 5 eV, but rises to 68 μm² per μm³ by 5 eV. The sphere's plasmon needs ε₁ near −3.5 and a small ε₂.", "From 0.47 eV to 1.19 eV, ε₁ is negative for one polarisation and positive for another, and that is the widest of several such stretches. But to count as hyperbolic it has to be larger in size than ε₂ in both, and no such range is 0.05 eV wide. Within that stretch it comes nearest at 0.84 eV, where ε is −14 + 37i across c and 27 + 41i along c."]}, "run_times": {"this_property": ["r²SCAN single point with independent-particle optics (9 atoms, 468 k-points, 140 bands, k·p interpolation between the k-points): 1.7 min on 4 vCPUs (AMD EPYC)."]}}